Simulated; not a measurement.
{"formula": "Pb2CdTeO6", "space_group": "C2/c", "property": "refractive index and optical absorption", "method": {"name": "r²SCAN by independent particles, moved to HSE06's gap, without excitons, local fields, phonons or spin–orbit coupling", "program": "dft", "known_error": "In our tests on 54 crystals with direct gaps over 1.2 eV, it missed the refractive index measured below the gap by 3% on average, while Abbe numbers were about a quarter too high, and absorption near the edge was often only half the measured."}, "notes": ["If p, d or f levels of Pb and Te form a band edge, spin–orbit coupling mixes them, which can brighten a weak or forbidden transition, though not one that parity forbids.", "The onsets share the error of HSE06's gap. In our tests on 150 semiconductors to which it gave 1 to 4 eV, HSE06 missed the measured gap by 0.3 eV on average, and was up to about 1 eV too narrow in ionic ones.", "Coordinates of k are in the reciprocal axes of the conventional cell.", "The remaining notes are on the crystal's structure and ground state.", "The gap of an oxide of Zn, Cd, In or tetravalent Sn in r²SCAN is often half the real one."], "values": {"refractive_index_at_long_wavelengths": 2.23, "electronic_permittivity": 4.95, "refractive_index_at_589_nm": 2.3, "refractive_index_at_589_nm_by_polarisation": {"at 3° from a": 2.29, "along b": 2.3, "nearly perpendicular to the ab plane": 2.31}, "birefringence_at_long_wavelengths": 0.014, "birefringence_at_589_nm": 0.018, "abbe_number": 22, "onset_of_direct_absorption_at_1_per_μm_eV": 3.97, "onset_above_band_gap_eV": 0.76, "onset_of_direct_absorption_at_10_per_μm_eV": 4.16, "direct_absorption_at_589_nm_per_μm": 0, "efficiency_of_an_ideal_solar_cell_0.5_μm_thick_by_direct_absorption_percent": 0.1}, "structure": {"cell": {"a": 10.112, "b": 5.728, "c": 10.21, "beta": 107.28}, "sites": [["Pb", "8f", 0.1294, 0.2304, 0.6219], ["Cd", "4e", 0, 0.2552, 0.25], ["Te", "4c", 0.25, 0.25, 0], ["O", "8f", 0.0992, 0.1992, 0.0785], ["O", "8f", 0.1553, 0.05, 0.8493], ["O", "8f", 0.1642, 0.4733, 0.3998]], "relaxed_in": "r²SCAN", "starting_structure": "a calculated one from the Open Quantum Materials Database"}, "ground_state": {"method": "r²SCAN", "program": "dft", "energy_above_hull_meV_per_atom": 5, "magnetic_order": "none"}, "notes_on_the_results": {"notes": ["Every transition is moved up by 0.81 eV, which makes the least direct gap 3.75 eV, as in HSE06. The band gap in HSE06 is 3.21 eV, and without phonons nothing is absorbed between the two.", "The transition across r²SCAN's least direct gap, at a point near k = (0.2, 0, 0.11), is weak: its Kane energy 2|p|²/m is 0.05 eV, as a mean over polarisations. The first transition at that point whose mean Kane energy is 1 eV or more lies 0.93 eV higher.", "The polarisations' onsets lie close together: their spread, from where one reaches 1 per μm to where all do, is 0.04 eV.", "Up to 11 eV, the mean ε₂, smoothed, has peaks of 3.4 at 4.8 eV and 6.5 at 7.7 eV."]}, "run_times": {"this_property": ["HSE06 single point with band energies (20 atoms, 32 k-points, bands at 1 k-point): 33 s on 16 vCPUs (AMD EPYC).", "r²SCAN single point with independent-particle optics, 2 runs (20 atoms, 64 k-points): 30 s (1 k-point for the optics, 32 empty bands) and 5.2 min (61 empty bands) on 4 vCPUs.", "Together these used 31 vCPU-minutes."]}}